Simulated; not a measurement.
{"formula": "Fe2HfF8", "space_group": "I-42m", "property": "electronic permittivity and Born charges", "method": {"name": "HSE06 perturbation theory, with the ions held, on the structure from r²SCAN+U (U = 2.5 eV on Fe), in its magnetic order and averaged over that order's domains", "program": "dft", "known_error": "In our tests of HSE06 on 15 magnetic insulators, beside four in which it gave no value or didn't finish, the electronic permittivity was typically 6% from the measured one, and no crystal's mean error was much over 10%, except in two compounds of Eu, whose values were 20 and 51% too high."}, "notes": ["The indices and the reflectance, at normal incidence, hold well below the gap and above the vibrations, and the polarisability is by Clausius and Mossotti's relation. A single permittivity is a mean over directions, and the single index and the reflectance follow from the mean electronic permittivity. The principal indices are listed lowest first, and the birefringence is their spread.", "Tensors have x along a and y in the plane of a and b, and a Born tensor is that of the atom at its site's listed position, with a row for each direction of the field. An element's sites are numbered in the structure's order.", "The structure's stability wasn't tested in HSE06.", "The values leave out spin–orbit coupling.", "The remaining notes are on the crystal's structure and ground state.", "In our tests on five chlorides and bromides, the gap in r²SCAN with a U was up to 1.5 eV too narrow. We have tested no fluoride, whose gap may be several eV too narrow.", "r²SCAN+U can choose the wrong magnetic order, or give one to a crystal that really has none."], "values": {"electronic_permittivity": 2.48, "refractive_index": 1.57, "principal_refractive_indices": [1.571, 1.571, 1.579], "birefringence": 0.008, "reflectance_below_the_gap": 0.05, "electronic_polarisability_Å3_per_formula_unit": 10.2, "electronic_permittivity_tensor": [[2.47, 0, 0], [0, 2.47, 0], [0, 0, 2.49]], "born_charges_e": [{"site": "Fe", "mean": 2.44, "tensor": [[2.4, 0.15, 0], [0.15, 2.4, 0], [0, 0, 2.51]]}, {"site": "Hf", "mean": 4.93, "tensor": [[4.99, 0, 0], [0, 4.99, 0], [0, 0, 4.81]]}, {"site": "F1", "mean": -1.18, "tensor": [[-1.05, -0.39, -0.21], [-0.39, -1.05, -0.21], [-0.1, -0.1, -1.42]]}, {"site": "F2", "mean": -1.27, "tensor": [[-1.39, -0.74, -0.48], [-0.74, -1.39, -0.48], [-0.4, -0.4, -1.04]]}]}, "structure": {"cell": {"a": 4.954, "c": 10.591}, "sites": [["Fe", "4e", 0, 0, 0.3236], ["Hf", "2a", 0, 0, 0], ["F", "8i", 0.186, 0.186, 0.1694], ["F", "8i", 0.2294, 0.2294, 0.4363]], "relaxed_in": "r²SCAN+U (U = 2.5 eV on Fe)", "starting_structure": "a calculated one from the Open Quantum Materials Database"}, "ground_state": {"method": "r²SCAN+U", "program": "dft", "energy_above_hull_meV_per_atom": 9, "magnetic_order": "antiferromagnetic"}, "notes_on_the_results": {"notes": ["The remaining notes are on the crystal's structure and ground state.", "The crystal's relaxation began in space group I-4 with 11 atoms in the primitive cell, and ended within 0.03 Å of the higher symmetry of space group I-42m."]}, "run_times": {"this_property": ["HSE06 single point (11 atoms, 16 k-points, spin-polarised): 57 s on 16 vCPUs (AMD EPYC).", "HSE06 DFPT permittivity and Born charges with their ground state (11 atoms, 16 k-points, further k-points of its own for the field's response, spin-polarised): 2.2 min on 16 vCPUs (AMD EPYC).", "Together these used 51 vCPU-minutes."]}}